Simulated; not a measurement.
{"formula": "Fe3Pt", "space_group": "Pm-3n", "property": "magnetic ground state among collinear orders", "method": {"name": "r²SCAN", "program": "dft", "known_error": "On metals of V to Ni other than oxides and halides in our tests, it told rightly whether a magnet has a net moment or is an antiferromagnet in 82 of 96, made strong magnets' net moments 14% too large on average, and gave moments to 13 of 22 that have no magnetic order. Its competing phases and elements may have used one too. Put on one zero, their energies agreed within 0.13 meV per atom in nine of ten, but about one magnetic run in fifty ended in another state."}, "notes": ["The moments are spins alone, and a site's is that within a sphere whose radius is about 0.4 of its atom's shortest bond.", "The values with spin–orbit coupling rest on a further run, with no atom moved and the spins started along c. All the others leave it out.", "Moments that are too large can reverse the polarisation's sign, as they do in iron.", "In our tests r²SCAN made most magnetic metals' net moments too large, a few by over half. A weak moment can be several times too large, and even a large one may not be real."], "caution": "Some of these results are doubtful; see the notes after them.", "values": {"magnetic_order": "ferromagnetic", "kind_of_order_is_decided_in_this_method": true, "net_moment_μB_per_formula_unit": 9.3, "magnetisation_T": 2.06, "site_moments_μB": {"Fe": 3.05, "Pt": 0.51}, "spin_polarisation_at_fermi_level_percent": -50, "with_spin_orbit": {"sizes_of_spin_moments_μB": {"Fe": 3.06, "Pt": 0.51}, "net_spin_moment_μB_per_formula_unit": 9.36}, "without_it_on_the_same_k_points": {"sizes_of_spin_moments_μB": {"Fe": 3.07, "Pt": 0.52}, "net_spin_moment_μB_per_formula_unit": 9.39}, "list_of_orders": [{"order": "parallel spins", "energy_meV_per_magnetic_atom": 0}, {"order": "spins opposed in none of the Fe–Fe pairs at 2.36 Å and 2/3 at 2.89 Å", "energy_meV_per_magnetic_atom": 247}, {"order": "spins opposed in 1/3 of the Fe–Fe pairs at 2.36 Å and 2/3 at 2.89 Å", "energy_meV_per_magnetic_atom": 250}, {"order": "spins opposed in 1/3 of the Fe–Fe pairs at 2.36 Å and 1/3 at 2.89 Å", "energy_meV_per_magnetic_atom": 274}, {"order": "spins opposed in all of the Fe–Fe pairs at 2.36 Å and half at 2.89 Å", "energy_meV_per_magnetic_atom": 464}]}, "measured": ["Measured on Fe3Pt (ordered fcc, Pm-3m): ordered moment 2.7 μB (for Fe).", "Measured on Fe3Pt (ordered fcc, Pm-3m): ordered moment 0.5 μB (for Pt).", "Measured on Fe3Pt (Cu3Au type, Pm-3m): ordered moment 2.7 μB (for Fe, 4.2 K, atomically ordered).", "Measured on Fe3Pt (Cu3Au type, Pm-3m): ordered moment 0.5 μB (for Pt, 4.2 K, atomically ordered).", "Measured on Fe0.75Pt0.25 (Pm-3m): saturation moment per atom 2.15 μB.", "Measured on Fe3Pt (Cu3Au (L1_2) type, ordered, Pm-3m): saturation moment per atom 2.2 μB (extrapolated to 0 K, magnetization).", "Measured on Fe3Pt (Cu3Au type, Pm-3m): saturation moment per atom 2.24 μB (0 K, ordered state)."], "structure": {"cell": {"a": 4.724}, "sites": [["Fe", "6c", 0.25, 0, 0.5], ["Pt", "2a", 0, 0, 0]], "relaxed_in": "r²SCAN", "starting_structure": "a calculated one from the Alexandria database"}, "ground_state": {"method": "r²SCAN", "program": "dft", "energy_above_hull_meV_per_atom": 0}, "notes_on_the_results": {"notes": ["By their coarse meshes of k-points, the list's energies can be several meV off.", "The polarisation is averaged over about 0.1 eV, and is negative since it favours the minority spin.", "This is the lowest state found from ten collinear starts. The list's distances and energies, per Fe, are from rougher runs with fewer k-points, on the structure relaxed from parallel spins. With the two compared states relaxed and with the full k-points, the best other state lies 243 meV per Fe higher. The list leaves out further states, from +307 up."]}}